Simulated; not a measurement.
{"formula": "Ni5Rh6Zn", "space_group": "Immm", "property": "relaxed structure and formation energy", "method": {"name": "r²SCAN", "program": "dft", "known_error": "On magnetic metals in our tests, it missed measured formation enthalpies by 0.08 eV per atom and volumes by 2% on average. Its competing phases and elements may have used any of our builds. Put on one zero, their energies agreed within 0.13 meV per atom in nine of ten, but about one magnetic run in fifty ended in another state."}, "notes": ["A learned potential took the relaxation's first steps, and DFT finished it. No distortion of lower symmetry was looked for, except any that an order of spins or orbitals brings, so the crystal may be unstable against one.", "The hull is built from a list of measured and predicted phases of these elements, in the same method. Most of those were relaxed by a learned potential and then loosely by DFT, which in a few left the potential's cell as it was.", "In our tests the cohesive energies of 22 transition metals missed by 0.4 eV per atom on average, and a compound carries its elements' errors in proportion.", "The states at the Fermi level are averaged over about 0.1 eV.", "A label such as Ni1 counts that element's sites, in the structure's order.", "The formation energy is relative to ferromagnetic fcc Ni, fcc Rh and hcp Zn.", "Our list of phases has no other structure of this formula, so none was compared.", "The calculation leaves out spin–orbit coupling, which is strong on Rh, and can change or remove the moments, and with them the order and any gap.", "r²SCAN can give a metal moments that are too large, or that the real one lacks, and can choose the wrong order."], "structure": {"cell": {"a": 3.733, "b": 7.222, "c": 11.248}, "sites": [["Ni", "2a", 0, 0, 0], ["Ni", "4i", 0, 0, 0.3273], ["Ni", "4j", 0.5, 0, 0.1695], ["Rh", "4h", 0, 0.2555, 0.5], ["Rh", "8l", 0, 0.2481, 0.1672], ["Zn", "2d", 0.5, 0, 0.5]], "relaxed_in": "r²SCAN", "before_relaxation": {"source": "a calculated one from the Alexandria database", "space_group": "Immm", "cell": {"a": 3.788, "b": 7.187, "c": 11.351}, "sites": [["Ni", "2a", 0, 0, 0], ["Ni", "4i", 0, 0, 0.3347], ["Ni", "4j", 0.5, 0, 0.1678], ["Rh", "4h", 0, 0.2578, 0.5], ["Rh", "8l", 0, 0.2459, 0.1682], ["Zn", "2d", 0.5, 0, 0.5]]}}, "values": {"formation_energy_eV_per_atom": -0.012, "energy_above_hull_meV_per_atom": 62, "cohesive_energy_eV_per_atom": 4.79, "band_gap_eV": 0.0, "states_at_fermi_level_per_eV_per_atom": 0.98, "unenhanced_sommerfeld_coefficient_mJ_per_K2_per_mol_of_atoms": 2.32, "density_g_per_cm3": 10.69, "volume_Å3_per_atom": 12.64, "magnetic_order": "ferromagnetic", "kind_of_order_is_decided_in_this_method": true, "net_moment_μB_per_formula_unit": 9.6, "dimensions_of_bonding": 3, "is_polar": false, "nearest_neighbours_Å": {"Ni–Rh": 2.54, "Ni–Ni": 2.58, "Rh–Zn": 2.62}, "neighbours": {"Ni1": "8 Rh (4 at 2.57 and 4 at 2.60 Å) and 4 Ni at 2.67 Å [cuboctahedron]", "Ni2": "8 Rh (2 at 2.54, 4 at 2.61 and 2 at 2.68 Å), 2 Ni at 2.58 Å and 2 Zn at 2.69 Å [cuboctahedron]", "Ni3": "4 Ni (2 at 2.58 and 2 at 2.67 Å) and 8 Rh (2 at 2.58, 4 at 2.59 and 2 at 2.60 Å) [cuboctahedron]", "Rh1": "6 Ni (2 at 2.57, 2 at 2.60 and 2 at 2.68 Å), 2 Zn at 2.62 Å and 4 Rh at 2.65 Å [cuboctahedron]", "Rh2": "7 Ni at 2.54 to 2.61 Å, 1 Zn at 2.62 Å and 4 Rh (2 at 2.64 and 2 at 2.65 Å) [cuboctahedron]", "Zn": "8 Rh at 2.62 Å and 4 Ni at 2.69 Å [cuboctahedron]"}, "shortest_distances_of_other_pairs_Å": {"Zn–Zn": 3.73}, "lowest_mixture_of_other_formulas": [{"formula": "Ni4Rh", "space_group": "I4/m", "share_of_atoms": 0.521, "formation_energy_eV_per_atom": -0.002, "structure_is_from": "Alexandria"}, {"formula": "Rh", "share_of_atoms": 0.312}, {"formula": "RhZn", "space_group": "Pm-3m", "share_of_atoms": 0.167, "formation_energy_eV_per_atom": -0.436, "structure_is_from": "the Materials Project"}], "energy_above_that_mixture_meV_per_atom": 62}, "run_times": {"relaxation_and_ground_state": ["The learned potential PET-OMat, first guess at the structure, which DFT may not use (12 atoms): 12 s on 4 vCPUs (AMD EPYC).", "r²SCAN single point, 3 runs: from 25 s (12 atoms, 288 k-points, light settings) to 71 s (24 atoms, 36 k-points, spin-polarised) on 4 vCPUs (Intel Xeon), summing to 2.2 min.", "r²SCAN single point, 37 runs (spin-polarised): from 13 s (12 atoms, 288 k-points, light settings) to 57 s (24 atoms, 300 k-points) on 16 vCPUs (Intel Xeon), summing to 16 min.", "r²SCAN relaxation, 7 runs (spin-polarised): from 24 s (12 atoms, 675 k-points, 5 steps) to 89 s (24 atoms, 120 k-points, 7 steps) on 16 vCPUs, summing to 6.9 min.", "r²SCAN single point with band energies (12 atoms, 675 k-points, bands at 233 k-points, spin-polarised): 62 s on 16 vCPUs (Intel Xeon).", "Together these used 6.5 vCPU-hours."]}}